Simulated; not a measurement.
{"material": "WC on Ga₂AsSb(001)", "family": "semiconductors under one contact", "design": {"semiconductor": "Ga2AsSb", "face": "(001)", "contact": "WC"}, "name": "WC on Ga₂AsSb(001)", "semiconductor": "Ga2AsSb", "semiconductor_face": "(001)", "contact": "WC", "contact_structure": "WC type", "contact_space_group": "P-6m2", "spin": "none, so any magnetic order is left out", "terminating_element": null, "segregated_element": null, "method": "Periodic cells of alternating semiconductor and contact, each with two interfaces and its own orientation of the contact, which takes the strain. The learned potential PET-MAD chose each cell's endings and arrangement. Our DFT code then relaxed all but the semiconductor's middle in r²SCAN (PAW, 480 eV). A barrier joins r²SCAN's Fermi level to the bulk's HSE06 band edges through the electrostatic potential in that middle, with spin–orbit coupling in the valence edge. It and the interface energy are means of the cell's two interfaces. The interface energy is against the bulk semiconductor and the strained contact, whose strain energy is the learned potential's, at the chemical potentials given, which are in the middle of any range that is left free, and against the pure element for any added atoms. That with no reservoir has each cell at the potentials that favour it least, of those that the two crystals allow with the difference between the two mixed elements held as given. A relaxation has settled once its forces are under 0.12 eV/Å and the next step promises under 0.03 eV, or once they are under 0.35 eV/Å and two steps have gained under 0.03 eV.", "check_against_measurements": {"summary": "The calculated electron barriers were compared with 84 published values, for cleanly laid metals and a few silicides on 16 semiconductors, and their difference between two semiconductors under one contact was 0.42 eV off (root mean square), or 0.38 eV without two partly finished cases. Diamond, SiC, GaN and ZnO were then set aside, as their barriers had been 0.6 to 1.2 eV off in separate checks of changing the contact, and on the other eleven it was 0.30 eV off, against 0.58 eV for predicting none, with barriers that were 0.16 eV too low on average, and nearly 0.4 eV on ZnS, ZnTe and CdTe. The difference between two contacts on one III–V crystal was worse than predicting none, and so was that between two nitrides or other such compounds on Si or Ge. On Ge, counting a later comparison, six of the seven contacts that were calculated under 0.35 eV measure 0.49 to 0.60. The ordered alloys, InAs, GaSb, AlSb, AlP, BP, BAs, BeTe, CdSe, the polar faces of CdS, compound contacts on any of these but Si and Ge, hole barriers, interface energies and the effect of changing the face are unchecked.", "properties": {"electron barrier": {"bar": "missed, with an error in a change of 0.42 eV, against a bar of 0.40 and 1.50 for predicting no change, once two partly finished cases are counted", "least_change_taken_as_resolved": "0.45 eV"}}, "failed": {"a barrier's change between two contacts on one III–V crystal": "an error in a change of 0.22 eV, against a bar of 0.40 and 0.17 for predicting no change", "a barrier's change between two nitrides or other such compounds on Si or Ge": "an error in a change of 0.36 eV, against a bar of 0.40 and 0.26 for predicting no change"}}, "notes": ["arsenic's chemical potential is against its layers as r²SCAN relaxed them, which lie much further apart than in grey arsenic", "every interface is clean and at 0 K; the search lets the outer 3 to 4 Å of each crystal mix, which for a reactive metal can take up most or all of the contact, as that may be only 11 Å thick", "the search is short and can miss the lowest arrangement, and the barriers have no image lowering or band bending", "the k-mesh is shifted to leave out the zone's centre, so states at a band's very edge aren't sampled; a negative barrier means that the Fermi level lies in the band, and its size is rough", "VASP supplied the band edges' small steps from the k-mesh to the true extrema, and the spin–orbit shift", "the two mixed elements' chemical potentials differ as the energies of formation of GaAs and GaSb do, or as nearly as the contact allows", "Ga₂AsSb is an ordered crystal, which stands for the alloy with equal parts", "a parent compound's calculated gap is 0.2 to 0.4 eV too narrow, so this crystal's is probably narrower than the real alloy's"], "caution": "Some of these results are doubtful; see the notes after them.", "electron_barrier_eV": -0.09, "hole_barrier_eV": 0.51, "hse06_band_gap_eV": 0.41, "interface_energy_J_per_m2": 2.57, "interface_energy_with_no_reservoir_J_per_m2": 2.81, "values_are": "means over the cells", "cells_without_a_result": 0, "barrier_standard_error_eV": 0.08, "barrier_standard_error_is": "from the 0.14 eV by which such a contact's cells usually scatter", "chemical_potentials_against_the_elements_eV": {"Ga": -0.2, "As": -0.63, "Sb": -0.2, "W": -0.23, "C": -0.23}, "cells": [{"contact_face": "(0001)", "contact_strains_percent": [1.4, -2.4], "area_angstrom2": 87.2, "formula": "C48As25Ga44Sb21W60", "electron_barrier_eV": -0.09, "hole_barrier_eV": 0.5, "interface_energy_J_per_m2": 2.66, "rough_electron_barriers_at_the_semiconductors_upper_and_lower_faces_from_the_field_in_its_middle_eV": [0.12, -0.29], "depth_of_the_deepest_atom_whose_bonding_differs_from_the_bulks_angstrom": 4.5, "k_mesh": [6, 2, 1], "largest_force_eV_per_angstrom": 0.106, "relaxation_settled": true, "thickest_mixed_layer_angstrom": 0.0, "contact_atoms": 108, "contact_atoms_over_3.6_angstrom_from_the_semiconductors": 69, "structure_from_the_learned_potential": {"lattice_angstrom": [[4.176, 4.176, 0.0], [-12.527, 8.351, 0.0], [-7.489, 2.586, 38.729]], "species": ["W", "W", "W", "W", "W", "W", "W", "W", "W", "W", "W", "W", "C", "C", "C", "C", "C", "C", "C", "C", "C", "C", "C", "C", "W", "W", "W", "W", "W", "W", "W", "W", "W", "W", "W", "W", "As", "As", "As", "As", "As", "Ga", "Ga", "Ga", "Ga", "Ga", "Ga", "Sb", "Sb", "Sb", "Sb", "Sb", "Ga", "Ga", "Ga", "Ga", "Ga", "As", "As", "As", "As", "As", "Ga", "Ga", "Ga", "Ga", "Ga", "Sb", "Sb", "Sb", "Sb", "Sb", "Ga", "Ga", "Ga", "Ga", "Ga", "As", "As", "As", "As", "As", "Ga", "Ga", "Ga", "Ga", "Ga", "Sb", "Sb", "Sb", "Sb", "Sb", "Ga", "Ga", "Ga", "Ga", "Ga", "As", "As", "As", "As", "As", "Ga", "Ga", "Ga", "Ga", "Ga", "Ga", "Sb", "Sb", "Sb", "Sb", "Sb", "Ga", "Sb", "Ga", "Ga", "Ga", "Ga", "Ga", "Ga", "As", "As", "As", "As", "As", "W", "W", "W", "W", "W", "W", "W", "W", "W", "W", "W", "W", "C", "C", "C", "C", "C", "C", "C", "C", "C", "C", "C", "C", "W", "W", "W", "W", "W", "W", "W", "W", "W", "W", "W", "W", "C", "C", "C", "C", "C", "C", "C", "C", "C", "C", "C", "C", "W", "W", "W", "W", "W", "W", "W", "W", "W", "W", "W", "W", "C", "C", "C", "C", "C", "C", "C", "C", "C", "C", "C", "C"], "cartesian_positions_angstrom": [[-8.992, 10.451, -17.786], [2.833, 4.891, -17.779], [-11.077, 8.365, -17.781], [0.748, 2.802, -17.771], [-2.043, 3.495, -17.744], [-8.303, 7.667, -17.755], [-6.211, 9.754, -17.754], [-5.523, 6.971, -17.739], [0.046, 5.579, -17.74], [-4.83, 4.185, -17.732], [-3.435, 9.056, -17.735], [-2.738, 6.273, -17.728], [-8.518, 12.066, -16.397], [-10.6, 9.987, -16.367], [-0.86, 2.34, -16.355], [1.221, 4.41, -16.344], [-7.832, 9.286, -16.345], [-9.921, 7.207, -16.336], [-4.357, 5.805, -16.309], [-3.662, 3.01, -16.311], [-7.152, 6.504, -16.315], [-5.057, 8.587, -16.314], [-1.565, 5.1, -16.3], [-2.272, 7.888, -16.296], [-8.99, 10.484, -14.993], [2.884, 4.874, -14.982], [-11.135, 8.41, -14.961], [0.786, 2.779, -14.93], [-5.54, 6.968, -14.908], [-2.027, 3.458, -14.907], [-8.338, 7.702, -14.914], [-4.822, 4.18, -14.895], [-6.251, 9.803, -14.907], [0.067, 5.552, -14.882], [-3.462, 9.074, -14.882], [-2.741, 6.264, -14.872], [1.437, 4.379, -12.924], [-5.175, 8.58, -12.884], [-10.035, 7.34, -12.885], [-2.254, 7.928, -12.866], [-1.593, 5.004, -12.852], [-10.506, 10.003, -12.838], [-0.769, 2.216, -12.817], [-7.213, 6.53, -12.778], [-4.343, 5.807, -12.757], [-3.657, 2.972, -12.757], [-7.827, 9.389, -12.756], [-8.912, 10.309, -10.447], [0.656, 6.397, -10.166], [-0.618, 2.119, -10.165], [-7.571, 6.286, -10.153], [-4.696, 6.206, -10.126], [-8.428, 12.402, -8.815], [-8.34, 8.407, -8.733], [0.008, 4.237, -8.702], [-4.112, 8.356, -8.675], [-4.135, 4.187, -8.554], [-10.474, 8.293, -7.398], [-2.068, 8.305, -7.24], [-6.243, 8.451, -7.318], [2.077, 4.115, -7.305], [-2.041, 4.27, -7.246], [-6.266, 10.478, -5.896], [-2.085, 6.284, -5.837], [-6.262, 6.305, -5.924], [-10.452, 10.375, -5.928], [-2.08, 2.089, -5.919], [-8.351, 6.264, -4.326], [0.0, 6.264, -4.326], [-4.176, 6.264, -4.326], [-8.351, 10.439, -4.326], [0.0, 2.088, -4.326], [-8.351, 8.351, -2.748], [-4.176, 4.176, -2.748], [-4.176, 8.351, -2.748], [0.0, 0.0, -2.748], [0.0, 4.176, -2.748], [-10.439, 8.351, -1.374], [-2.088, 8.351, -1.374], [-6.264, 8.351, -1.374], [2.088, 4.176, -1.374], [-2.088, 4.176, -1.374], [-6.264, 10.439, 0.0], [-2.088, 6.264, 0.0], [-6.264, 6.264, 0.0], [-10.439, 10.439, 0.0], [-2.088, 2.088, 0.0], [-8.351, 6.264, 1.579], [0.0, 6.264, 1.579], [-4.176, 6.264, 1.579], [-8.351, 10.439, 1.579], [0.0, 2.088, 1.579], [-8.351, 8.351, 3.158], [-4.176, 4.176, 3.158], [-4.176, 8.351, 3.158], [0.0, 0.0, 3.158], [0.0, 4.176, 3.158], [-10.439, 8.351, 4.531], [-2.088, 8.351, 4.531], [-6.264, 8.351, 4.531], [2.088, 4.176, 4.531], [-2.088, 4.176, 4.531], [-8.186, 12.404, 8.108], [-6.169, 10.438, 5.891], [-2.126, 6.259, 5.85], [-6.316, 6.298, 6.034], [-10.376, 10.466, 5.855], [-2.133, 2.076, 5.951], [-8.284, 9.97, 7.312], [-0.145, 5.759, 7.505], [0.007, 2.392, 7.524], [-4.097, 6.581, 7.589], [-8.373, 6.306, 7.898], [-4.16, 4.061, 8.282], [-9.795, 10.424, 10.112], [-0.678, 5.629, 10.239], [-4.224, 9.018, 10.26], [-0.05, 2.824, 10.243], [-8.927, 7.632, 10.251], [-6.224, 7.043, 10.242], [-3.504, 6.356, 10.252], [2.031, 4.942, 10.374], [-6.873, 9.678, 10.414], [-11.821, 8.337, 10.517], [-5.681, 4.277, 10.383], [-2.752, 3.586, 10.413], [-0.493, 1.208, 12.369], [-8.137, 10.895, 12.377], [1.586, 3.29, 12.397], [0.894, 6.108, 12.378], [-3.978, 4.724, 12.369], [-10.2, 8.819, 12.407], [-1.874, 6.798, 12.373], [-1.166, 4.013, 12.392], [-6.775, 5.416, 12.424], [-7.428, 8.128, 12.442], [-5.318, 10.241, 12.435], [-4.649, 7.486, 12.433], [2.075, 4.909, 13.796], [-11.85, 8.378, 13.806], [-0.019, 2.819, 13.805], [-9.764, 10.468, 13.811], [-2.792, 3.528, 13.801], [-0.709, 5.617, 13.8], [-5.574, 4.215, 13.81], [-3.481, 6.312, 13.814], [-6.964, 9.77, 13.838], [-9.059, 7.682, 13.845], [-6.259, 6.994, 13.844], [-4.182, 9.078, 13.84], [1.606, 3.291, 15.232], [-0.484, 1.2, 15.229], [0.915, 6.079, 15.226], [-1.177, 3.991, 15.228], [-10.232, 8.858, 15.244], [-3.955, 4.686, 15.228], [-8.142, 10.944, 15.24], [-1.867, 6.776, 15.23], [-6.739, 5.379, 15.25], [-5.358, 10.25, 15.259], [-7.442, 8.164, 15.26], [-4.652, 7.467, 15.252], [-0.01, 2.82, 16.665], [-9.759, 10.478, 16.675], [2.077, 4.908, 16.666], [-11.848, 8.39, 16.675], [-9.065, 7.698, 16.687], [-6.275, 7.0, 16.683], [-3.485, 6.302, 16.666], [-6.978, 9.786, 16.687], [-4.187, 9.09, 16.682], [-5.572, 4.216, 16.667], [-2.79, 3.517, 16.661], [-0.701, 5.605, 16.66], [-0.482, 1.204, 18.11], [-10.231, 8.863, 18.12], [1.606, 3.292, 18.112], [-8.143, 10.951, 18.119], [-5.359, 10.258, 18.118], [-6.744, 5.384, 18.106], [-3.954, 4.684, 18.094], [-7.447, 8.17, 18.12], [-4.656, 7.472, 18.105], [-1.866, 6.772, 18.094], [0.916, 6.074, 18.1], [-1.172, 3.986, 18.1], [-0.01, 2.821, 19.547], [-9.76, 10.479, 19.559], [2.077, 4.908, 19.548], [-11.847, 8.391, 19.558], [-9.065, 7.7, 19.557], [-6.278, 7.006, 19.537], [-3.485, 6.305, 19.518], [-6.978, 9.787, 19.557], [-4.189, 9.093, 19.536], [-5.575, 4.216, 19.522], [-2.787, 3.515, 19.53], [-0.701, 5.603, 19.53]]}, "structure_relaxed_in_r2scan": {"lattice_angstrom": [[4.176, 4.176, 0.0], [-12.527, 8.351, 0.0], [-7.417, 2.727, 38.784]], "species": ["W", "W", "W", "W", "W", "W", "W", "W", "W", "W", "W", "W", "C", "C", "C", "C", "C", "C", "C", "C", "C", "C", "C", "C", "W", "W", "W", "W", "W", "W", "W", "W", "W", "W", "W", "W", "As", "As", "As", "As", "As", "Ga", "Ga", "Ga", "Ga", "Ga", "Ga", "Sb", "Sb", "Sb", "Sb", "Sb", "Ga", "Ga", "Ga", "Ga", "Ga", "As", "As", "As", "As", "As", "Ga", "Ga", "Ga", "Ga", "Ga", "Sb", "Sb", "Sb", "Sb", "Sb", "Ga", "Ga", "Ga", "Ga", "Ga", "As", "As", "As", "As", "As", "Ga", "Ga", "Ga", "Ga", "Ga", "Sb", "Sb", "Sb", "Sb", "Sb", "Ga", "Ga", "Ga", "Ga", "Ga", "As", "As", "As", "As", "As", "Ga", "Ga", "Ga", "Ga", "Ga", "Ga", "Sb", "Sb", "Sb", "Sb", "Sb", "Ga", "Sb", "Ga", "Ga", "Ga", "Ga", "Ga", "Ga", "As", "As", "As", "As", "As", "W", "W", "W", "W", "W", "W", "W", "W", "W", "W", "W", "W", "C", "C", "C", "C", "C", "C", "C", "C", "C", "C", "C", "C", "W", "W", "W", "W", "W", "W", "W", "W", "W", "W", "W", "W", "C", "C", "C", "C", "C", "C", "C", "C", "C", "C", "C", "C", "W", "W", "W", "W", "W", "W", "W", "W", "W", "W", "W", "W", "C", "C", "C", "C", "C", "C", "C", "C", "C", "C", "C", "C"], "cartesian_positions_angstrom": [[-9.086, 10.342, -17.814], [2.75, 4.782, -17.808], [-11.173, 8.256, -17.808], [0.658, 2.692, -17.792], [-2.132, 3.377, -17.77], [-8.399, 7.546, -17.788], [-6.312, 9.638, -17.786], [-5.623, 6.845, -17.762], [-0.047, 5.464, -17.759], [-4.919, 4.068, -17.758], [-3.539, 8.934, -17.759], [-2.832, 6.157, -17.75], [-8.605, 11.958, -16.395], [-10.69, 9.866, -16.362], [-0.931, 2.215, -16.354], [1.146, 4.295, -16.323], [-7.926, 9.156, -16.369], [-10.012, 7.086, -16.338], [-4.437, 5.681, -16.3], [-3.736, 2.887, -16.304], [-7.252, 6.36, -16.309], [-5.174, 8.454, -16.298], [-1.651, 4.974, -16.286], [-2.357, 7.776, -16.274], [-9.068, 10.375, -15.028], [2.789, 4.773, -15.022], [-11.205, 8.288, -15.003], [0.697, 2.694, -14.948], [-5.678, 6.834, -14.941], [-2.121, 3.338, -14.954], [-8.428, 7.598, -14.985], [-4.898, 4.088, -14.94], [-6.381, 9.668, -14.934], [-0.044, 5.439, -14.881], [-3.597, 8.929, -14.896], [-2.819, 6.17, -14.891], [1.381, 4.339, -12.893], [-5.491, 8.427, -12.858], [-9.933, 7.48, -12.812], [-2.297, 7.941, -12.825], [-1.814, 4.766, -12.788], [-10.513, 9.953, -12.86], [-0.584, 1.767, -12.818], [-7.404, 6.343, -12.786], [-4.313, 5.716, -12.729], [-3.744, 2.802, -12.754], [-7.836, 10.281, -12.702], [-8.976, 10.384, -10.33], [0.576, 6.357, -10.15], [-0.724, 2.098, -10.175], [-7.518, 6.293, -10.162], [-4.663, 6.223, -10.112], [-8.445, 12.446, -8.735], [-8.271, 8.432, -8.724], [-0.014, 4.19, -8.69], [-4.081, 8.375, -8.678], [-4.15, 4.177, -8.536], [-10.439, 8.321, -7.388], [-2.066, 8.306, -7.21], [-6.205, 8.451, -7.298], [2.055, 4.118, -7.265], [-2.059, 4.25, -7.228], [-6.264, 10.503, -5.902], [-2.085, 6.272, -5.834], [-6.258, 6.31, -5.925], [-10.445, 10.373, -5.921], [-2.089, 2.078, -5.917], [-8.351, 6.264, -4.326], [0.0, 6.264, -4.326], [-4.176, 6.264, -4.326], [-8.351, 10.439, -4.326], [0.0, 2.088, -4.326], [-8.351, 8.351, -2.748], [-4.176, 4.176, -2.748], [-4.176, 8.351, -2.748], [0.0, 0.0, -2.748], [0.0, 4.176, -2.748], [-10.439, 8.351, -1.374], [-2.088, 8.351, -1.374], [-6.264, 8.351, -1.374], [2.088, 4.176, -1.374], [-2.088, 4.176, -1.374], [-6.264, 10.439, 0.0], [-2.088, 6.264, 0.0], [-6.264, 6.264, 0.0], [-10.439, 10.439, 0.0], [-2.088, 2.088, 0.0], [-8.351, 6.264, 1.579], [0.0, 6.264, 1.579], [-4.176, 6.264, 1.579], [-8.351, 10.439, 1.579], [0.0, 2.088, 1.579], [-8.351, 8.351, 3.158], [-4.176, 4.176, 3.158], [-4.176, 8.351, 3.158], [0.0, 0.0, 3.158], [0.0, 4.176, 3.158], [-10.439, 8.351, 4.531], [-2.088, 8.351, 4.531], [-6.264, 8.351, 4.531], [2.088, 4.176, 4.531], [-2.088, 4.176, 4.531], [-8.421, 12.294, 8.263], [-6.149, 10.448, 5.891], [-2.152, 6.264, 5.88], [-6.336, 6.272, 6.027], [-10.368, 10.451, 5.878], [-2.135, 2.092, 5.936], [-8.232, 9.898, 7.263], [-0.127, 5.722, 7.482], [-0.014, 2.301, 7.529], [-4.148, 6.573, 7.592], [-8.36, 6.395, 7.917], [-4.223, 4.041, 8.26], [-9.795, 10.361, 10.096], [-0.751, 5.603, 10.25], [-4.259, 9.075, 10.222], [-0.05, 2.777, 10.241], [-9.014, 7.705, 10.265], [-6.224, 7.061, 10.116], [-3.39, 6.521, 10.261], [1.836, 4.891, 10.43], [-6.893, 9.632, 10.457], [-11.864, 8.35, 10.645], [-5.74, 4.361, 10.403], [-2.719, 3.744, 10.438], [-0.578, 1.228, 12.468], [-8.194, 10.886, 12.447], [1.524, 3.277, 12.509], [0.852, 6.152, 12.467], [-3.97, 4.799, 12.438], [-10.252, 8.858, 12.517], [-1.859, 6.843, 12.498], [-1.187, 4.041, 12.544], [-6.78, 5.456, 12.52], [-7.459, 8.148, 12.54], [-5.336, 10.274, 12.5], [-4.657, 7.527, 12.508], [2.022, 4.914, 13.85], [-11.887, 8.38, 13.848], [-0.058, 2.818, 13.89], [-9.797, 10.478, 13.88], [-2.812, 3.561, 13.85], [-0.721, 5.638, 13.884], [-5.574, 4.26, 13.859], [-3.476, 6.343, 13.866], [-6.972, 9.789, 13.875], [-9.079, 7.702, 13.902], [-6.257, 7.025, 13.896], [-4.18, 9.105, 13.89], [1.568, 3.306, 15.321], [-0.52, 1.212, 15.316], [0.89, 6.106, 15.317], [-1.2, 4.017, 15.328], [-10.262, 8.88, 15.332], [-3.97, 4.728, 15.312], [-8.169, 10.962, 15.32], [-1.883, 6.812, 15.319], [-6.754, 5.419, 15.332], [-5.375, 10.278, 15.332], [-7.463, 8.194, 15.34], [-4.666, 7.504, 15.328], [-0.036, 2.833, 16.739], [-9.781, 10.492, 16.74], [2.051, 4.924, 16.733], [-11.872, 8.404, 16.739], [-9.079, 7.719, 16.75], [-6.287, 7.032, 16.742], [-3.499, 6.333, 16.728], [-6.992, 9.808, 16.746], [-4.198, 9.119, 16.74], [-5.586, 4.249, 16.73], [-2.811, 3.543, 16.726], [-0.719, 5.632, 16.733], [-0.512, 1.222, 18.17], [-10.254, 8.884, 18.177], [1.575, 3.31, 18.171], [-8.168, 10.972, 18.174], [-5.379, 10.286, 18.171], [-6.762, 5.42, 18.161], [-3.977, 4.717, 18.148], [-7.466, 8.198, 18.175], [-4.674, 7.507, 18.159], [-1.888, 6.807, 18.152], [0.89, 6.1, 18.157], [-1.199, 4.013, 18.161], [-0.036, 2.835, 19.603], [-9.781, 10.497, 19.615], [2.051, 4.923, 19.598], [-11.866, 8.409, 19.613], [-9.079, 7.721, 19.612], [-6.291, 7.033, 19.593], [-3.502, 6.333, 19.567], [-6.994, 9.808, 19.608], [-4.2, 9.121, 19.584], [-5.592, 4.246, 19.572], [-2.81, 3.54, 19.579], [-0.723, 5.627, 19.58]]}}, {"contact_face": "(10-12)", "contact_strains_percent": [2.1, 1.4], "area_angstrom2": 69.7, "formula": "C36As20Ga36Sb16W40", "electron_barrier_eV": -0.07, "hole_barrier_eV": 0.48, "interface_energy_J_per_m2": 2.67, "k_mesh": [4, 4, 1], "largest_force_eV_per_angstrom": 0.101, "relaxation_settled": true, "thickest_mixed_layer_angstrom": 0.0, "contact_atoms": 76, "contact_atoms_over_3.6_angstrom_from_the_semiconductors": 50, "structure_from_the_learned_potential": {"lattice_angstrom": [[8.351, 0.0, 0.0], [0.0, 8.351, 0.0], [-3.969, -2.622, 38.098]], "species": ["C", "C", "C", "C", "W", "W", "W", "W", "C", "C", "C", "C", "W", "W", "W", "W", "C", "C", "C", "C", "W", "W", "W", "W", "As", "As", "Ga", "Ga", "As", "As", "Ga", "Ga", "Sb", "Sb", "Sb", "Sb", "Ga", "Ga", "Ga", "Ga", "As", "As", "As", "As", "Ga", "Ga", "Ga", "Ga", "Sb", "Sb", "Sb", "Sb", "Ga", "Ga", "Ga", "Ga", "As", "As", "As", "As", "Ga", "Ga", "Ga", "Ga", "Sb", "Sb", "Sb", "Sb", "Ga", "Ga", "Ga", "Ga", "As", "As", "As", "As", "Ga", "Ga", "Ga", "Ga", "Sb", "Sb", "Sb", "Sb", "Ga", "Ga", "Ga", "Ga", "As", "As", "As", "As", "Ga", "Ga", "Ga", "Ga", "W", "W", "W", "W", "C", "C", "C", "C", "W", "W", "W", "W", "C", "C", "C", "C", "W", "W", "W", "W", "C", "C", "C", "C", "W", "W", "W", "W", "C", "C", "C", "C", "W", "W", "W", "W", "C", "C", "C", "C", "W", "W", "W", "W", "C", "C", "C", "C", "W", "W", "W", "W"], "cartesian_positions_angstrom": [[7.325, 5.086, -17.717], [3.149, 0.91, -17.717], [1.054, 2.99, -17.713], [5.23, 7.166, -17.713], [7.319, 7.15, -16.884], [3.143, 2.974, -16.884], [1.04, 5.079, -16.884], [5.215, 0.903, -16.884], [0.535, 0.392, -16.472], [4.711, 4.568, -16.472], [6.808, 2.472, -16.468], [2.633, 6.647, -16.468], [0.511, 2.446, -15.656], [4.687, 6.621, -15.656], [6.782, 4.538, -15.629], [2.606, 0.362, -15.629], [8.339, 6.097, -15.319], [4.163, 1.922, -15.319], [6.259, 8.194, -15.312], [2.083, 4.018, -15.312], [0.016, 8.199, -14.489], [4.192, 4.023, -14.489], [6.257, 1.944, -14.481], [2.081, 6.119, -14.481], [5.969, 7.884, -13.365], [1.793, 3.708, -13.365], [3.956, 1.688, -13.032], [8.131, 5.864, -13.032], [6.333, 4.082, -12.941], [2.157, 8.257, -12.941], [4.112, 6.074, -12.748], [8.287, 1.898, -12.747], [7.778, 6.287, -10.266], [3.602, 2.111, -10.266], [4.84, 6.289, -10.155], [0.664, 2.113, -10.155], [0.012, 8.344, -8.692], [4.161, 0.059, -8.693], [4.188, 4.168, -8.692], [8.337, 4.235, -8.693], [6.264, 8.426, -7.31], [6.265, 4.111, -7.291], [2.089, -0.064, -7.292], [2.088, 4.25, -7.311], [6.262, 6.272, -5.936], [6.265, 2.088, -5.872], [2.089, 6.264, -5.872], [2.087, 2.096, -5.936], [8.351, 6.264, -4.326], [0.0, 2.088, -4.326], [4.176, 6.264, -4.326], [4.176, 2.088, -4.326], [0.0, 0.0, -2.748], [0.0, 4.176, -2.748], [4.176, 0.0, -2.748], [4.176, 4.176, -2.748], [6.264, 8.351, -1.374], [6.264, 4.176, -1.374], [2.088, 0.0, -1.374], [2.088, 4.176, -1.374], [6.264, 6.264, 0.0], [6.264, 2.088, 0.0], [2.088, 6.264, 0.0], [2.088, 2.088, 0.0], [8.351, 6.264, 1.579], [0.0, 2.088, 1.579], [4.176, 6.264, 1.579], [4.176, 2.088, 1.579], [0.0, 0.0, 3.158], [0.0, 4.176, 3.158], [4.176, 0.0, 3.158], [4.176, 4.176, 3.158], [6.264, 8.351, 4.531], [6.264, 4.176, 4.531], [2.088, 0.0, 4.531], [2.088, 4.176, 4.531], [6.334, 6.258, 5.96], [6.174, 2.095, 5.852], [1.998, 6.27, 5.852], [2.158, 2.082, 5.96], [8.278, 1.997, 7.346], [4.103, 6.173, 7.347], [4.252, 2.126, 7.674], [0.076, 6.302, 7.674], [0.183, 3.987, 8.969], [4.359, 8.162, 8.969], [8.284, 0.169, 9.208], [4.108, 4.344, 9.208], [2.147, 3.597, 10.442], [6.323, 7.772, 10.442], [3.009, 8.296, 11.113], [7.185, 4.12, 11.113], [0.728, 1.346, 11.231], [4.903, 5.521, 11.232], [5.42, 2.406, 11.577], [1.244, 6.581, 11.577], [7.143, 6.328, 12.558], [2.967, 2.153, 12.558], [5.14, 8.332, 12.633], [0.964, 4.156, 12.633], [0.329, 7.822, 13.071], [4.505, 3.647, 13.071], [6.611, 1.528, 13.121], [2.435, 5.704, 13.121], [6.604, 3.61, 13.776], [2.428, 7.786, 13.776], [0.308, 1.506, 13.795], [4.484, 5.682, 13.795], [3.979, 1.022, 14.219], [8.155, 5.197, 14.219], [6.068, 7.246, 14.219], [1.892, 3.07, 14.219], [8.143, 7.248, 15.046], [3.968, 3.073, 15.046], [6.048, 0.99, 15.063], [1.872, 5.166, 15.063], [1.353, 0.452, 15.457], [5.528, 4.628, 15.457], [7.606, 2.555, 15.469], [3.43, 6.731, 15.469], [7.597, 4.623, 16.272], [5.509, 6.702, 16.273], [1.334, 2.527, 16.273], [3.422, 0.448, 16.272], [2.897, 4.09, 16.7], [0.806, 6.184, 16.701], [4.981, 2.008, 16.701], [7.073, 8.266, 16.7], [4.97, 4.079, 17.514], [2.882, 6.168, 17.518], [7.057, 1.992, 17.518], [0.795, 8.254, 17.514], [0.261, 3.546, 17.921], [6.524, 5.632, 17.92], [2.348, 1.456, 17.92], [4.437, 7.721, 17.921], [2.339, 3.535, 18.744], [0.251, 5.624, 18.745], [4.426, 1.448, 18.745], [6.515, 7.711, 18.744], [5.987, 3.012, 19.162], [3.903, 5.095, 19.162], [8.079, 0.919, 19.162], [1.811, 7.187, 19.162], [8.062, 2.996, 19.982], [5.98, 5.088, 19.985], [1.805, 0.913, 19.985], [3.886, 7.171, 19.982]]}, "structure_relaxed_in_r2scan": {"lattice_angstrom": [[8.351, 0.0, 0.0], [0.0, 8.351, 0.0], [-3.998, -2.628, 38.067]], "species": ["C", "C", "C", "C", "W", "W", "W", "W", "C", "C", "C", "C", "W", "W", "W", "W", "C", "C", "C", "C", "W", "W", "W", "W", "As", "As", "Ga", "Ga", "As", "As", "Ga", "Ga", "Sb", "Sb", "Sb", "Sb", "Ga", "Ga", "Ga", "Ga", "As", "As", "As", "As", "Ga", "Ga", "Ga", "Ga", "Sb", "Sb", "Sb", "Sb", "Ga", "Ga", "Ga", "Ga", "As", "As", "As", "As", "Ga", "Ga", "Ga", "Ga", "Sb", "Sb", "Sb", "Sb", "Ga", "Ga", "Ga", "Ga", "As", "As", "As", "As", "Ga", "Ga", "Ga", "Ga", "Sb", "Sb", "Sb", "Sb", "Ga", "Ga", "Ga", "Ga", "As", "As", "As", "As", "Ga", "Ga", "Ga", "Ga", "W", "W", "W", "W", "C", "C", "C", "C", "W", "W", "W", "W", "C", "C", "C", "C", "W", "W", "W", "W", "C", "C", "C", "C", "W", "W", "W", "W", "C", "C", "C", "C", "W", "W", "W", "W", "C", "C", "C", "C", "W", "W", "W", "W", "C", "C", "C", "C", "W", "W", "W", "W"], "cartesian_positions_angstrom": [[7.354, 5.085, -17.694], [3.178, 0.909, -17.694], [1.08, 2.988, -17.682], [5.256, 7.164, -17.682], [7.341, 7.147, -16.877], [3.165, 2.971, -16.877], [1.065, 5.071, -16.876], [5.241, 0.896, -16.876], [0.577, 0.397, -16.452], [4.752, 4.573, -16.452], [6.84, 2.482, -16.446], [2.664, 6.658, -16.446], [0.536, 2.442, -15.648], [4.712, 6.618, -15.648], [6.804, 4.534, -15.649], [2.629, 0.358, -15.649], [8.365, 6.097, -15.293], [4.19, 1.921, -15.293], [6.289, 8.194, -15.28], [2.113, 4.019, -15.28], [0.037, 8.18, -14.511], [4.213, 4.004, -14.511], [6.266, 1.932, -14.495], [2.091, 6.108, -14.495], [5.99, 7.878, -13.326], [1.814, 3.702, -13.326], [3.888, 1.614, -13.14], [8.064, 5.789, -13.14], [6.297, 4.011, -12.926], [2.121, 8.186, -12.926], [4.176, 6.078, -12.792], [8.351, 1.902, -12.792], [7.76, 6.285, -10.301], [3.584, 2.108, -10.3], [4.821, 6.266, -10.177], [0.645, 2.09, -10.177], [-0.006, 8.318, -8.684], [4.158, 0.057, -8.706], [4.17, 4.143, -8.684], [8.334, 4.234, -8.707], [6.252, 8.43, -7.299], [6.261, 4.108, -7.292], [2.085, -0.068, -7.292], [2.076, 4.253, -7.299], [6.262, 6.27, -5.952], [6.263, 2.091, -5.871], [2.088, 6.266, -5.871], [2.086, 2.094, -5.952], [8.351, 6.264, -4.326], [0.0, 2.088, -4.326], [4.176, 6.264, -4.326], [4.176, 2.088, -4.326], [0.0, 0.0, -2.748], [0.0, 4.176, -2.748], [4.176, 0.0, -2.748], [4.176, 4.176, -2.748], [6.264, 8.351, -1.374], [6.264, 4.176, -1.374], [2.088, 0.0, -1.374], [2.088, 4.176, -1.374], [6.264, 6.264, 0.0], [6.264, 2.088, 0.0], [2.088, 6.264, 0.0], [2.088, 2.088, 0.0], [8.351, 6.264, 1.579], [0.0, 2.088, 1.579], [4.176, 6.264, 1.579], [4.176, 2.088, 1.579], [0.0, 0.0, 3.158], [0.0, 4.176, 3.158], [4.176, 0.0, 3.158], [4.176, 4.176, 3.158], [6.264, 8.351, 4.531], [6.264, 4.176, 4.531], [2.088, 0.0, 4.531], [2.088, 4.176, 4.531], [6.332, 6.261, 5.974], [6.183, 2.091, 5.858], [2.007, 6.267, 5.858], [2.157, 2.086, 5.974], [8.277, 2.034, 7.359], [4.102, 6.21, 7.359], [4.258, 2.141, 7.659], [0.082, 6.318, 7.659], [0.182, 4.022, 8.998], [4.358, 8.198, 8.998], [8.267, 0.175, 9.189], [4.092, 4.35, 9.189], [2.148, 3.558, 10.421], [6.324, 7.734, 10.421], [3.024, 8.289, 11.125], [7.2, 4.113, 11.125], [0.721, 1.214, 11.254], [4.896, 5.388, 11.254], [5.468, 2.417, 11.639], [1.292, 6.593, 11.64], [7.123, 6.345, 12.578], [2.947, 2.17, 12.578], [5.194, 8.34, 12.636], [1.018, 4.164, 12.636], [0.355, 7.82, 13.076], [4.531, 3.644, 13.075], [6.627, 1.538, 13.134], [2.451, 5.713, 13.134], [6.612, 3.61, 13.819], [2.437, 7.786, 13.819], [0.316, 1.497, 13.84], [4.492, 5.673, 13.84], [3.992, 1.008, 14.215], [8.168, 5.184, 14.215], [6.069, 7.233, 14.221], [1.893, 3.058, 14.221], [8.142, 7.237, 15.044], [3.966, 3.061, 15.044], [6.043, 0.978, 15.066], [1.868, 5.154, 15.066], [1.353, 0.436, 15.459], [5.528, 4.612, 15.459], [7.602, 2.543, 15.468], [3.426, 6.719, 15.468], [7.608, 4.621, 16.28], [5.514, 6.696, 16.284], [1.338, 2.52, 16.284], [3.432, 0.445, 16.28], [2.9, 4.081, 16.699], [0.806, 6.176, 16.695], [4.981, 2.0, 16.695], [7.076, 8.257, 16.699], [4.969, 4.068, 17.508], [2.881, 6.159, 17.514], [7.057, 1.983, 17.514], [0.793, 8.244, 17.508], [0.265, 3.539, 17.92], [6.53, 5.63, 17.92], [2.354, 1.455, 17.92], [4.44, 7.715, 17.92], [2.338, 3.524, 18.734], [0.249, 5.614, 18.735], [4.424, 1.439, 18.735], [6.513, 7.699, 18.734], [5.989, 3.002, 19.154], [3.904, 5.091, 19.154], [8.079, 0.915, 19.154], [1.814, 7.178, 19.154], [8.064, 2.989, 19.968], [5.979, 5.078, 19.964], [1.804, 0.903, 19.964], [3.889, 7.165, 19.968]]}}, {"contact_face": "(10-10)", "contact_strains_percent": [4.1, 1.4], "area_angstrom2": 69.7, "formula": "C40As20Ga36Sb20W48", "electron_barrier_eV": -0.12, "hole_barrier_eV": 0.54, "interface_energy_J_per_m2": 2.4, "rough_electron_barriers_at_the_semiconductors_upper_and_lower_faces_from_the_field_in_its_middle_eV": [-0.05, -0.2], "k_mesh": [4, 4, 1], "largest_force_eV_per_angstrom": 0.07, "relaxation_settled": true, "thickest_mixed_layer_angstrom": 0.0, "contact_atoms": 88, "contact_atoms_over_3.6_angstrom_from_the_semiconductors": 68, "structure_from_the_learned_potential": {"lattice_angstrom": [[8.351, 0.0, 0.0], [0.0, 8.351, 0.0], [3.122, -1.052, 42.374]], "species": ["W", "W", "W", "W", "W", "W", "W", "W", "C", "C", "C", "C", "C", "C", "C", "C", "W", "W", "W", "W", "W", "W", "W", "W", "As", "As", "As", "As", "Ga", "Ga", "Ga", "Ga", "Sb", "Sb", "Sb", "Sb", "Ga", "Ga", "Ga", "Ga", "As", "As", "As", "As", "Ga", "Ga", "Ga", "Ga", "Sb", "Sb", "Sb", "Sb", "Ga", "Ga", "Ga", "Ga", "As", "As", "As", "As", "Ga", "Ga", "Ga", "Ga", "Sb", "Sb", "Sb", "Sb", "Ga", "Ga", "Ga", "Ga", "As", "As", "As", "As", "Ga", "Ga", "Ga", "Ga", "Sb", "Sb", "Sb", "Sb", "Ga", "Ga", "Ga", "Ga", "As", "As", "As", "As", "Ga", "Ga", "Ga", "Ga", "Sb", "Sb", "Sb", "Sb", "W", "W", "W", "W", "W", "W", "W", "W", "C", "C", "C", "C", "C", "C", "C", "C", "W", "W", "W", "W", "W", "W", "W", "W", "C", "C", "C", "C", "C", "C", "C", "C", "W", "W", "W", "W", "W", "W", "W", "W", "C", "C", "C", "C", "C", "C", "C", "C", "W", "W", "W", "W", "W", "W", "W", "W", "C", "C", "C", "C", "C", "C", "C", "C"], "cartesian_positions_angstrom": [[5.227, 1.049, -16.875], [1.051, 5.225, -16.875], [7.319, 3.135, -16.874], [3.144, 7.31, -16.873], [1.051, 1.051, -16.871], [5.226, 5.227, -16.87], [3.143, 3.134, -16.869], [7.319, 7.309, -16.868], [1.054, 7.312, -16.046], [5.229, 3.136, -16.045], [3.142, 5.221, -16.043], [7.319, 1.045, -16.043], [5.229, 7.308, -16.039], [7.32, 5.226, -16.038], [1.052, 3.132, -16.039], [3.145, 1.05, -16.038], [6.27, 2.088, -14.478], [2.094, 6.263, -14.478], [0.013, 4.183, -14.466], [4.194, 0.008, -14.466], [0.022, 0.01, -14.462], [4.193, 4.183, -14.462], [2.094, 2.085, -14.454], [6.27, 6.261, -14.453], [6.284, 8.329, -12.728], [2.103, 4.152, -12.728], [6.279, 4.204, -12.724], [2.109, 0.028, -12.724], [4.165, 6.276, -12.743], [0.028, 6.273, -12.745], [8.34, 2.101, -12.742], [4.204, 2.097, -12.744], [3.574, 6.269, -10.174], [0.607, 6.268, -10.175], [7.75, 2.094, -10.174], [4.783, 2.092, -10.175], [8.353, 8.355, -8.688], [4.177, 4.18, -8.688], [4.178, 8.357, -8.689], [0.002, 4.182, -8.689], [6.265, 8.291, -7.303], [6.266, 4.245, -7.303], [2.09, 0.069, -7.303], [2.089, 4.115, -7.303], [6.263, 6.268, -5.873], [6.264, 2.092, -5.934], [2.088, 6.268, -5.934], [2.088, 2.093, -5.873], [8.351, 6.264, -4.326], [0.0, 2.088, -4.326], [4.176, 6.264, -4.326], [4.176, 2.088, -4.326], [0.0, 0.0, -2.748], [0.0, 4.176, -2.748], [4.176, 0.0, -2.748], [4.176, 4.176, -2.748], [6.264, 8.351, -1.374], [6.264, 4.176, -1.374], [2.088, 0.0, -1.374], [2.088, 4.176, -1.374], [6.264, 6.264, 0.0], [6.264, 2.088, 0.0], [2.088, 6.264, 0.0], [2.088, 2.088, 0.0], [8.351, 6.264, 1.579], [0.0, 2.088, 1.579], [4.176, 6.264, 1.579], [4.176, 2.088, 1.579], [0.0, 0.0, 3.158], [0.0, 4.176, 3.158], [4.176, 0.0, 3.158], [4.176, 4.176, 3.158], [6.264, 8.351, 4.531], [6.264, 4.176, 4.531], [2.088, 0.0, 4.531], [2.088, 4.176, 4.531], [6.262, 6.265, 5.901], [6.262, 2.089, 5.901], [2.086, 6.265, 5.902], [2.086, 2.089, 5.902], [4.174, 6.26, 7.491], [-0.002, 2.084, 7.491], [-0.002, 6.26, 7.491], [4.174, 2.084, 7.491], [0.001, 4.172, 9.067], [4.176, 4.172, 9.067], [0.001, -0.004, 9.067], [4.176, -0.003, 9.067], [6.264, 4.168, 10.462], [2.088, 4.168, 10.462], [6.264, -0.008, 10.462], [2.088, -0.008, 10.462], [2.09, 2.08, 11.8], [6.266, 2.08, 11.8], [6.266, 6.256, 11.8], [2.09, 6.256, 11.8], [-0.004, 2.083, 13.542], [4.172, 6.258, 13.542], [4.172, 2.083, 13.542], [-0.004, 6.258, 13.542], [4.179, 4.173, 15.546], [4.179, -0.002, 15.546], [0.003, 4.173, 15.546], [0.003, -0.002, 15.546], [2.093, 2.087, 15.616], [6.268, 2.087, 15.616], [6.268, 6.263, 15.616], [2.093, 6.263, 15.616], [2.092, 4.175, 16.309], [6.268, -0.001, 16.309], [2.092, -0.001, 16.309], [6.268, 4.175, 16.309], [4.18, 2.087, 16.415], [0.004, 6.263, 16.415], [4.18, 6.263, 16.415], [0.004, 2.087, 16.415], [3.129, 3.137, 18.018], [7.304, 7.312, 18.018], [7.304, 3.137, 18.018], [3.129, 7.312, 18.018], [5.23, 1.036, 18.019], [1.054, 5.212, 18.019], [5.23, 5.212, 18.019], [1.054, 1.036, 18.019], [3.137, 1.039, 18.859], [1.046, 7.308, 18.859], [3.137, 5.215, 18.859], [1.046, 3.132, 18.858], [7.313, 1.039, 18.859], [5.222, 7.308, 18.858], [7.313, 5.215, 18.859], [5.222, 3.132, 18.859], [4.178, 4.174, 20.523], [2.091, 2.086, 20.52], [4.179, -0.002, 20.523], [2.091, 6.261, 20.52], [0.003, 4.174, 20.523], [6.266, 2.086, 20.52], [0.003, -0.002, 20.523], [6.266, 6.261, 20.52], [4.178, 2.085, 21.351], [2.09, -0.003, 21.35], [4.178, 6.261, 21.351], [2.09, 4.173, 21.35], [0.003, 2.085, 21.351], [6.266, -0.003, 21.35], [0.003, 6.261, 21.351], [6.266, 4.173, 21.35], [5.221, 5.217, 23.008], [3.133, 3.129, 23.008], [5.221, 1.042, 23.007], [3.133, 7.305, 23.007], [1.045, 5.217, 23.007], [7.309, 3.129, 23.007], [1.045, 1.042, 23.008], [7.309, 7.305, 23.008], [5.221, 3.127, 23.834], [3.133, 1.04, 23.83], [5.22, 7.304, 23.834], [3.131, 5.217, 23.83], [1.044, 3.129, 23.834], [7.307, 1.041, 23.83], [1.045, 7.302, 23.834], [7.309, 5.216, 23.83]]}, "structure_relaxed_in_r2scan": {"lattice_angstrom": [[8.351, 0.0, 0.0], [0.0, 8.351, 0.0], [3.125, -1.057, 42.545]], "species": ["W", "W", "W", "W", "W", "W", "W", "W", "C", "C", "C", "C", "C", "C", "C", "C", "W", "W", "W", "W", "W", "W", "W", "W", "As", "As", "As", "As", "Ga", "Ga", "Ga", "Ga", "Sb", "Sb", "Sb", "Sb", "Ga", "Ga", "Ga", "Ga", "As", "As", "As", "As", "Ga", "Ga", "Ga", "Ga", "Sb", "Sb", "Sb", "Sb", "Ga", "Ga", "Ga", "Ga", "As", "As", "As", "As", "Ga", "Ga", "Ga", "Ga", "Sb", "Sb", "Sb", "Sb", "Ga", "Ga", "Ga", "Ga", "As", "As", "As", "As", "Ga", "Ga", "Ga", "Ga", "Sb", "Sb", "Sb", "Sb", "Ga", "Ga", "Ga", "Ga", "As", "As", "As", "As", "Ga", "Ga", "Ga", "Ga", "Sb", "Sb", "Sb", "Sb", "W", "W", "W", "W", "W", "W", "W", "W", "C", "C", "C", "C", "C", "C", "C", "C", "W", "W", "W", "W", "W", "W", "W", "W", "C", "C", "C", "C", "C", "C", "C", "C", "W", "W", "W", "W", "W", "W", "W", "W", "C", "C", "C", "C", "C", "C", "C", "C", "W", "W", "W", "W", "W", "W", "W", "W", "C", "C", "C", "C", "C", "C", "C", "C"], "cartesian_positions_angstrom": [[5.225, 1.058, -17.028], [1.049, 5.233, -17.028], [7.316, 3.141, -16.997], [3.14, 7.316, -16.997], [1.05, 1.057, -17.013], [5.226, 5.232, -17.013], [3.142, 3.142, -16.999], [7.318, 7.318, -16.999], [1.052, 7.32, -16.146], [5.228, 3.144, -16.146], [3.138, 5.228, -16.146], [7.313, 1.052, -16.146], [5.229, 7.318, -16.145], [7.318, 5.232, -16.146], [1.053, 3.142, -16.145], [3.142, 1.056, -16.146], [6.154, 1.975, -14.584], [1.98, 6.15, -14.585], [0.125, 4.295, -14.581], [4.3, 0.119, -14.582], [0.085, 0.091, -14.565], [4.262, 4.266, -14.564], [2.025, 2.028, -14.562], [6.202, 6.204, -14.562], [6.376, 8.225, -12.761], [2.201, 4.05, -12.761], [6.354, 4.146, -12.821], [2.178, -0.031, -12.821], [4.098, 6.341, -12.842], [-0.037, 6.352, -12.796], [8.272, 2.166, -12.843], [4.137, 2.176, -12.797], [3.551, 6.256, -10.222], [0.626, 6.261, -10.213], [7.726, 2.08, -10.222], [4.801, 2.085, -10.213], [8.356, 8.348, -8.7], [4.18, 4.172, -8.7], [4.174, 8.342, -8.705], [-0.001, 4.166, -8.705], [6.264, 8.277, -7.3], [6.266, 4.25, -7.295], [2.091, 0.075, -7.294], [2.088, 4.101, -7.298], [6.264, 6.265, -5.87], [6.264, 2.087, -5.95], [2.088, 6.263, -5.951], [2.088, 2.089, -5.869], [8.351, 6.264, -4.326], [0.0, 2.088, -4.326], [4.176, 6.264, -4.326], [4.176, 2.088, -4.326], [0.0, 0.0, -2.748], [0.0, 4.176, -2.748], [4.176, 0.0, -2.748], [4.176, 4.176, -2.748], [6.264, 8.351, -1.374], [6.264, 4.176, -1.374], [2.088, 0.0, -1.374], [2.088, 4.176, -1.374], [6.264, 6.264, 0.0], [6.264, 2.088, 0.0], [2.088, 6.264, 0.0], [2.088, 2.088, 0.0], [8.351, 6.264, 1.579], [0.0, 2.088, 1.579], [4.176, 6.264, 1.579], [4.176, 2.088, 1.579], [0.0, 0.0, 3.158], [0.0, 4.176, 3.158], [4.176, 0.0, 3.158], [4.176, 4.176, 3.158], [6.264, 8.351, 4.531], [6.264, 4.176, 4.531], [2.088, 0.0, 4.531], [2.088, 4.176, 4.531], [6.264, 6.264, 5.913], [6.264, 2.088, 5.913], [2.088, 6.264, 5.913], [2.088, 2.088, 5.913], [4.176, 6.263, 7.495], [0.0, 2.088, 7.495], [0.0, 6.263, 7.495], [4.176, 2.088, 7.495], [0.0, 4.175, 9.077], [4.176, 4.175, 9.077], [0.0, -0.0, 9.077], [4.176, -0.0, 9.077], [6.264, 4.175, 10.453], [2.088, 4.175, 10.453], [6.264, -0.0, 10.452], [2.088, -0.0, 10.453], [2.088, 2.087, 11.833], [6.264, 2.087, 11.833], [6.264, 6.263, 11.833], [2.088, 6.263, 11.833], [-0.0, 2.087, 13.594], [4.176, 6.262, 13.594], [4.176, 2.087, 13.594], [-0.0, 6.262, 13.594], [4.176, 4.175, 15.588], [4.176, -0.001, 15.588], [0.0, 4.175, 15.588], [0.0, -0.001, 15.588], [2.088, 2.087, 15.641], [6.264, 2.087, 15.641], [6.264, 6.263, 15.641], [2.088, 6.263, 15.641], [2.088, 4.175, 16.358], [6.264, -0.001, 16.358], [2.088, -0.001, 16.358], [6.264, 4.175, 16.358], [4.176, 2.087, 16.425], [0.0, 6.263, 16.425], [4.176, 6.263, 16.425], [0.0, 2.087, 16.425], [3.126, 3.132, 18.063], [7.302, 7.308, 18.063], [7.302, 3.132, 18.063], [3.126, 7.308, 18.063], [5.226, 1.042, 18.063], [1.05, 5.218, 18.063], [5.226, 5.217, 18.063], [1.05, 1.042, 18.063], [3.134, 1.044, 18.891], [1.042, 7.306, 18.891], [3.134, 5.219, 18.891], [1.042, 3.13, 18.891], [7.31, 1.044, 18.891], [5.218, 7.306, 18.891], [7.31, 5.219, 18.891], [5.218, 3.13, 18.891], [4.176, 4.175, 20.558], [2.088, 2.087, 20.56], [4.176, -0.001, 20.558], [2.088, 6.263, 20.56], [0.0, 4.175, 20.558], [6.264, 2.087, 20.56], [0.0, -0.001, 20.558], [6.264, 6.263, 20.56], [4.176, 2.087, 21.382], [2.088, -0.001, 21.382], [4.176, 6.263, 21.382], [2.088, 4.174, 21.382], [0.001, 2.087, 21.382], [6.263, -0.001, 21.382], [0.0, 6.262, 21.382], [6.264, 4.174, 21.382], [5.222, 5.22, 23.052], [3.13, 3.129, 23.052], [5.221, 1.044, 23.053], [3.131, 7.306, 23.053], [1.046, 5.219, 23.053], [7.307, 3.13, 23.053], [1.046, 1.044, 23.052], [7.306, 7.304, 23.052], [5.223, 3.127, 23.875], [3.13, 1.045, 23.876], [5.223, 7.304, 23.878], [3.13, 5.222, 23.868], [1.047, 3.128, 23.878], [7.305, 1.046, 23.868], [1.047, 7.303, 23.874], [7.306, 5.22, 23.876]]}}], "notes_on_the_results": {"notes": ["in cell 3 the two interfaces together are rich in the semiconductor's anions, as the search could choose among a face's endings and add atoms; a real contact with fewer to draw on could have another barrier", "at electron barriers under 0.19 eV the Fermi level is inside r²SCAN's own conduction band, whose electrons may hold the barrier up", "the search could add or remove atoms at the chemical potentials given, as if from a reservoir, and the interface energy includes what that gained; had the two crystals been their only source, with pure elements left over or the alloy's proportions shifted, the same cells would give 2.81 J/m², or less if those elements reacted in turn", "along (001) this ordered alloy is a stack of pure planes, and the search tried only three of each face's four endings, so which parent compound's layer meets the contact, and a surplus of up to a plane, may come from that limit or from only a slight preference"]}, "run_times": ["structure search with the learned potential PET-MAD, 11 runs (148 to 230 atoms): 491 to 1,474 s each on 16 vCPUs (AMD EPYC, Intel Xeon).", "r²SCAN relaxation in our DFT code, 3 runs (148 to 198 atoms): 221 to 872 s each on 16 vCPUs (AMD EPYC).", "r²SCAN single point in our DFT code (198 atoms): 589 s on 60 vCPUs (AMD EPYC).", "r²SCAN single point in our DFT code (148 atoms): 227 s on 16 vCPUs (Intel Xeon).", "r²SCAN single point in our DFT code (164 atoms): 156 s on 60 vCPUs (AMD EPYC)."]}